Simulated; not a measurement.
{"formula": "Sr3V2O6", "space_group": "P-1", "property": "magnetic ordering temperature, exchange couplings and magnons", "method": {"name": "r²SCAN+U (U = 1 eV on V) fit to collinear orders' energies, with a classical Monte Carlo", "program": "The DFT code and UppASD 6.0.2", "known_error": "On oxides and fluorides with a U it was mostly too low, and came within a quarter of the measured ordering temperature for 7 of 9 in our first test but only 1 of 11 in a second, where it gave 0.1 to 2 times the measured one, and it was far too high for a ferromagnetic iodide."}, "notes": ["These values belong to the calculated collinear order, which may well not be the real one, and another order would have others.", "The couplings are from the energies of collinear orders, with the relaxed crystal held. 22 runs were made, in cells of up to 88 atoms. The k-meshes have 12 to 20 points.", "The model leaves out anisotropy, which can hold a collinear order against a small gain.", "The Curie–Weiss temperature is much rougher than an ordering temperature, and can have the wrong sign where couplings compete.", "A coupling's neighbours are the number of such pairs that an atom of its first site has, on average.", "With the same couplings, quantum spins S would have mean-field and Curie–Weiss temperatures (S + 1)/S times as large as these classical ones.", "With a U the couplings and magnons may still be too strong. Classical spins order too low, which can hide that in the temperature.", "An element's sites are numbered as they come in the structure.", "The remaining notes are on the crystal's structure and ground state.", "In our tests on oxides, the gap in r²SCAN with a U missed measured ones by 0.5 eV on average, and was about as often too wide as too narrow.", "r²SCAN+U can choose the wrong magnetic order, or give one to a crystal that really has none.", "With a U, an order of the d orbitals can distort a crystal far more than it really does."], "caution": "Some of these results are doubtful; see the notes after them.", "structure": {"cell": {"a": 6.612, "b": 6.648, "c": 6.663, "alpha": 93.15, "beta": 93.22, "gamma": 93.22}, "sites": [["Sr", "2i", 0.117, 0.7449, 0.3833], ["Sr", "2i", 0.2485, 0.6149, 0.8854], ["Sr", "2i", 0.3819, 0.1181, 0.7536], ["V", "1a", 0, 0, 0], ["V", "1h", 0.5, 0.5, 0.5], ["V", "2i", 0.2519, 0.2447, 0.2533], ["O", "2i", 0.0227, 0.8972, 0.7106], ["O", "2i", 0.0973, 0.2864, 0.9686], ["O", "2i", 0.2128, 0.4044, 0.5339], ["O", "2i", 0.2886, 0.9688, 0.0971], ["O", "2i", 0.4005, 0.528, 0.2132], ["O", "2i", 0.4769, 0.7904, 0.6019]], "relaxed_in": "r²SCAN+U (U = 1 eV on V)", "starting_structure": "a guess, made by putting other elements into another crystal's structure, and relaxing or resizing it with learned potentials"}, "values": {"neel_temperature_K": null, "mean_field_temperature_K": null, "curie_weiss_temperature_K": -1.7, "model_keeps_the_order": false, "magnon_bandwidth_meV": null, "mean_spins_with_what_they_induce_μB": {"V3": 2.0, "V1": 2.0, "V2": 2.0}, "chief_couplings": [{"pair": "V3–V1", "distance_Å": 2.71, "neighbours": 1, "spins": "parallel", "J_meV": -5.4}, {"pair": "V3–V2", "distance_Å": 2.71, "neighbours": 1, "spins": "parallel", "J_meV": -7.0}, {"pair": "V1–V2", "distance_Å": 5.42, "neighbours": 2, "spins": "parallel", "J_meV": -2.8}, {"pair": "V3–V3", "distance_Å": 5.42, "neighbours": 2, "spins": "parallel", "J_meV": 17.1}, {"pair": "V3–V3", "distance_Å": 5.77, "neighbours": 1, "spins": "opposed", "J_meV": -1.6}, {"pair": "V3–V3", "distance_Å": 5.83, "neighbours": 1, "spins": "opposed", "J_meV": -3.0}]}, "ground_state": {"method": "r²SCAN+U", "program": "dft", "energy_above_hull_meV_per_atom": 0, "magnetic_order": "antiferromagnetic"}, "notes_on_the_results": {"notes": ["They are fitted to E = −Σ J e·e over pairs of unit vectors, so a positive J favours parallel spins. There are 16 couplings, out to 5.9 Å, which take in those of longer bonds. Of the couplings, 9 are too small to tell from none, and taken as none. The fit misses the energies by 0.79 meV per spin, where those energies span 23 meV per spin. With only 7 of the couplings it misses by 1.3, so the others may be standing in for something else, and the results are rough. One of the orders lies 11 meV per spin below the calculated order.", "All of one atom's couplings add up to: V3 +26.4, V1 −16.5, V2 −19.7 meV. In such a sum each counts as positive where it favours this order. In the model, parallel spins lie 2.3 meV per spin above this order, with the structure held.", "Cooled in UppASD, the model ends in another collinear order, 12 meV per spin below this order. That gain is 85.7% of the cooled state's energy. In that state the V3–V2 pairs at 2.71 Å that are parallel in this order have a mean cosine of −1.00, and the V3–V1 pairs at 2.71 Å that are parallel in this order have a mean cosine of −1.00.", "In a classical Monte Carlo (UppASD) the cooled state orders at 64 K, against 163 K in mean field. Since that state isn't the collinear order that was calculated, neither of its temperatures is given as a value.", "The remaining notes are on the crystal's structure and ground state.", "The crystal's structure is within 0.1 Å of space group C2/c.", "The crystal's relaxation began in space group R-3c with 22 atoms in the primitive cell, and didn't keep that symmetry.", "The lowest calculated mixture of competing phases rests on the fitted energy of V, with which that metal's compounds are usually off by 0.1 eV for each of its atoms, and seldom by over 0.3. Alloys and other metal-rich compounds of V are left out in r²SCAN+U, and one of them might lower the mixture."]}, "run_times": {"this_property": ["r²SCAN+U single point, 22 runs (spin-polarised): from 29 s (44 atoms, 20 k-points) to 3.2 min (88 atoms, 12 k-points) on 16 vCPUs, summing to 36 min.", "UppASD, classical Heisenberg Monte Carlo temperature scan with the model's ground state (8 spins and 20 couplings per cell, supercells of some thousands of spins): 28 s on 16 vCPUs (AMD EPYC).", "Together these used 9.8 vCPU-hours."]}}